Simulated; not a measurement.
{"formula": "Ba2InSbSe5", "space_group": "Cmc2_1", "property": "band gap under pressure", "method": {"name": "r²SCAN+rVV10, from cells of slightly less and more volume with the shape and atoms relaxed, at 0 K", "program": "dft", "known_error": "In our tests of r²SCAN on nine mostly stiff crystals without moments, the gap's dE/d ln V was on average 1.0 eV from the measured one and its dE/dP 7 meV per GPa, though a soft crystal's error per GPa can be many times that."}, "notes": ["The slopes leave out spin–orbit coupling, which can change them.", "The remaining notes are on the crystal's structure and ground state.", "Without spin–orbit coupling, a narrow gap in r²SCAN+rVV10 of a compound of Sb, Te, Hg or Tl can be too wide as well as too narrow."], "caution": "Some of these results are doubtful; see the notes after them.", "structure": {"cell": {"a": 4.304, "b": 19.022, "c": 13.157}, "sites": [["Ba", "4a", 0, 0.1134, 0], ["Ba", "4a", 0, 0.1297, 0.3788], ["In", "4a", 0, 0.4393, 0.2418], ["Sb", "4a", 0, 0.218, 0.6658], ["Se", "4a", 0, 0.0439, 0.6306], ["Se", "4a", 0, 0.2836, 0.0252], ["Se", "4a", 0, 0.3104, 0.3213], ["Se", "4a", 0, 0.3545, 0.687], ["Se", "4a", 0, 0.4963, 0.9121]], "relaxed_in": "r²SCAN+rVV10", "starting_structure": "a measured one from the Crystallography Open Database"}, "values": {"gap_slope_with_pressure_meV_per_GPa": -6.9, "gap_slope_with_log_volume_eV": 0.28, "least_direct_gap_slope_with_log_volume_eV": -0.51, "hydrostatic_bulk_modulus_GPa": 41.0}, "ground_state": {"method": "r²SCAN+rVV10", "program": "dft", "energy_above_hull_meV_per_atom": 0, "band_gap_eV": 1.12, "band_gap_with_spin_orbit_eV": 1.09, "magnetic_order": "none"}, "notes_on_the_results": {"notes": ["With 2% less and more volume (steps of 0.02 in ln V), and the shape and atoms relaxed, the pressure changes by +0.86 and −0.78 GPa, which is a bulk modulus of 41.0 GPa. Each 1% of volume changes a by 0.21%, b by 0.42% and c by 0.37%.", "The r²SCAN+rVV10 gap changes by −5 meV when squeezed and by +6 meV when stretched, so dE/d ln V is 0.28 eV and dE/dP is −6.9 meV per GPa.", "The least direct gap changes by +11 meV when squeezed and by −10 meV when stretched, so its dE/d ln V is −0.51 eV and its dE/dP is 12.5 meV per GPa.", "Its elastic constants didn't settle whether the structure is mechanically stable, and these results are for it with its symmetry kept.", "A slope of under 1 eV in the volume is within the method's error, so even its sign is unsure."]}, "run_times": {"this_property": ["r²SCAN+rVV10 relaxation in a fixed cell, 6 runs (18 atoms, 80 k-points): from 54 s (4 steps) to 3.1 min (7 steps) on 16 vCPUs (AMD EPYC), summing to 8.3 min.", "r²SCAN+rVV10 single point with band energies, 3 runs (18 atoms, 20 k-points, bands at 22 k-points): 17 to 21 s each on 16 vCPUs (AMD EPYC), summing to 56 s.", "Together these used 2.5 vCPU-hours."]}}